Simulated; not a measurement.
{"formula": "CaTa3S6", "space_group": "P6_3/mcm", "property": "relaxed structure and formation energy", "method": {"name": "r²SCAN", "program": "dft", "known_error": "On compounds other than oxides and halides in our tests, it missed measured formation enthalpies by 0.06 eV per atom and volumes by 1.6% on average. Its competing phases and elements may have used any of our builds. Put on one zero, their energies agreed within 0.13 meV per atom in nine of ten, but about one magnetic run in fifty ended in another state."}, "notes": ["A learned potential took the relaxation's first steps, and DFT finished it. No distortion of lower symmetry was looked for, except any that an order of spins or orbitals brings, so the crystal may be unstable against one.", "The values with spin–orbit coupling rest on a further run, with no atom moved. All the others leave it out.", "The hull is built from a list of measured and predicted phases of these elements, in the same method. Most of those were relaxed by a learned potential and then loosely by DFT, which in a few left the potential's cell as it was.", "In our tests the cohesive energies of 22 transition metals missed by 0.4 eV per atom on average, and a compound carries its elements' errors in proportion.", "The states at the Fermi level are averaged over about 0.1 eV.", "A label such as Ta1 counts that element's sites, in the structure's order.", "The formation energy is relative to fcc Ca, bcc Ta and orthorhombic S₈.", "Our list of phases has no other structure of this formula, so none was compared."], "caution": "Some of these results are doubtful; see the notes after them.", "structure": {"cell": {"a": 5.799, "c": 14.265}, "sites": [["Ca", "2b", 0, 0, 0], ["Ta", "2a", 0, 0, 0.25], ["Ta", "4c", "1/3", "2/3", 0.25], ["S", "12k", 0.3359, 0, 0.1412]], "relaxed_in": "r²SCAN", "before_relaxation": {"source": "a guess, made by putting other elements into another crystal's structure, and relaxing or resizing it with learned potentials", "space_group": "P6_3/mcm", "cell": {"a": 5.811, "c": 14.338}, "sites": [["Ca", "2b", 0, 0, 0], ["Ta", "2a", 0, 0, 0.25], ["Ta", "4c", "1/3", "2/3", 0.25], ["S", "12k", 0.3358, 0, 0.1416]]}}, "values": {"formation_energy_eV_per_atom": -1.543, "energy_above_hull_meV_per_atom": 0, "cohesive_energy_eV_per_atom": 5.91, "band_gap_eV": 0.0, "states_at_fermi_level_per_eV_per_atom": 0.34, "unenhanced_sommerfeld_coefficient_mJ_per_K2_per_mol_of_atoms": 0.79, "density_g_per_cm3": 6.2, "volume_Å3_per_atom": 20.77, "magnetic_order": "none", "list_of_orders": [{"order": "parallel spins", "energy_meV_per_magnetic_atom": -1.8}, {"order": "no moments", "energy_meV_per_magnetic_atom": 0}], "formation_energy_with_spin_orbit_eV_per_atom": -1.539, "band_gap_with_spin_orbit_eV": 0.0, "states_at_fermi_level_with_spin_orbit_per_eV_per_atom": 0.33, "dimensions_of_bonding": 3, "is_polar": false, "nearest_neighbours_Å": {"Ta–S": 2.47, "Ca–S": 2.8}, "neighbours": {"Ca": "6 S at 2.80 Å", "Ta1": "6 S at 2.49 Å and 6 Ta at 3.35 Å [TaS₆ trigonal prism]", "Ta2": "6 S at 2.47 Å and 6 Ta at 3.35 Å [TaS₆ trigonal prism]", "S": "3 Ta (2 at 2.47 and 1 at 2.49 Å) and 1 Ca at 2.80 Å"}, "shortest_distances_of_other_pairs_Å": {"Ca–Ta": 3.57}, "lowest_mixture_of_other_formulas": [{"formula": "CaTa4S8", "space_group": "P6_3/mmc", "share_of_atoms": 0.9, "formation_energy_eV_per_atom": -1.472, "structure_is_by_analogy": true}, {"formula": "CaS", "space_group": "Fm-3m", "share_of_atoms": 0.061, "formation_energy_eV_per_atom": -2.461, "structure_is_from": "the Materials Project"}, {"formula": "Ta3S2", "space_group": "Aem2", "share_of_atoms": 0.038, "formation_energy_eV_per_atom": -0.88, "structure_is_from": "the Materials Project"}], "energy_above_that_mixture_meV_per_atom": -33}, "notes_on_the_results": {"notes": ["Through its 6 S, Ca shares faces with 2 Ta, and corners with 12 Ta. Through its 6 S, Ta1 shares faces with 2 Ca, and edges with 6 Ta. Through its 6 S, Ta2 shares edges with 6 Ta, and corners with 6 Ca.", "The relaxed crystal is itself among the listed phases, one built by analogy with a form of PbTa₃S₆.", "This is the lowest state found from nine collinear starts. The list's distances and energies, per Ta, are from rougher runs with fewer k-points, on the structure relaxed from parallel spins. With the two compared states relaxed and with the full k-points, the lowest of them loses its moments."]}, "run_times": {"relaxation_and_ground_state": ["The learned potential PET-MAD, first guess at the structure, which DFT may not use (20 atoms): 9 s on 4 vCPUs (AMD EPYC).", "r²SCAN single point, 2 runs (20 atoms): 14 s (108 k-points, light settings) and 19 s (32 k-points, spin-polarised) on 4 vCPUs (AMD EPYC).", "r²SCAN single point, 12 runs: from 8 s (20 atoms, 108 k-points, spin-polarised, light settings) to 25 s (20 atoms, 324 k-points, spin-polarised) on 16 vCPUs (AMD EPYC), summing to 3.0 min.", "r²SCAN relaxation, 2 runs (20 atoms): 11 s (147 k-points, 5 steps) and 19 s (324 k-points, 4 steps) on 16 vCPUs (AMD EPYC).", "r²SCAN single point with band energies (20 atoms, 147 k-points, bands at 71 k-points): 17 s on 16 vCPUs (AMD EPYC).", "r²SCAN single point with density of states (20 atoms, 50 k-points, 400-point k-mesh for the density of states): 12 s on 16 vCPUs (AMD EPYC).", "r²SCAN+SOC single point with density of states (20 atoms, 50 k-points, 400-point k-mesh for the density of states): 28 s on 16 vCPUs (AMD EPYC).", "Together these used 74 vCPU-minutes."]}}